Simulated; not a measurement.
{"formula": "CaCd", "space_group": "Pm-3m", "property": "plasma frequency and Fermi velocity", "method": {"name": "r²SCAN", "program": "The DFT code and BoltzTraP2 26.3.1", "known_error": "In our tests on 28 metals, its plasma frequencies missed the measured ones by 13% in the median and were mostly too high, most of all in the magnets Fe and FeSn, at 1.7 and 2.6 times the measured."}, "notes": ["BoltzTraP2 interpolated the bands from 819 irreducible k-points. The sums over the Fermi surface are at 300 K, without spin–orbit coupling. The plasma frequency is Drude's, unscreened. All electrons are taken to have one mean free path λ, which isn't calculated. Correlations that make electrons heavier are left out."], "caution": "The crystal's structure or ground state is in some doubt; see the notes after the results.", "structure": {"cell": {"a": 3.818}, "sites": [["Ca", "1a", 0, 0, 0], ["Cd", "1b", 0.5, 0.5, 0.5]], "relaxed_in": "r²SCAN", "starting_structure": "a calculated one from the Materials Project"}, "values": {"plasma_frequency_eV": 6.58, "rms_fermi_velocity_1e5_m_per_s": 8.84, "resistivity_times_mean_free_path_1e-16_ohm_m2": 10.5}, "ground_state": {"method": "r²SCAN", "program": "dft", "energy_above_hull_meV_per_atom": 0, "magnetic_order": "none"}, "notes_on_the_results": {"notes": ["The remaining notes are on the crystal's structure and ground state.", "Learned potentials relaxed some other structures of this formula and put them higher, and DFT didn't calculate them, so one may still be lower."]}, "run_times": {"this_property": ["r²SCAN single point with band energies, 7 runs (2 atoms, 864 k-points): from 5 s (bands at 60 k-points) to 8 s (bands at 330 k-points) on 4 vCPUs (AMD EPYC), summing to 47 s.", "BoltzTraP2, band interpolation and Boltzmann transport, 4 runs (2 atoms): from 7 s (2 bands, 60 irreducible k-points) to 13 s (3 bands, 819 irreducible k-points) on 4 vCPUs (AMD EPYC), summing to 35 s.", "Together these used 5.5 vCPU-minutes."]}}